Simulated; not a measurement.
{"formula": "ErPO4", "space_group": "I4_1/amd", "property": "the optical frequencies, with the atoms that move in each", "method": {"name": "lattice dynamics at Γ, starting from the crystal as relaxed in HSEsol", "program": "our DFT code", "run_in": "HSEsol", "as_run": ["Our DFT code calculated the vibrations at Γ by perturbation theory in HSEsol, for the relaxed crystal."], "in_general": "The harmonic frequencies at the zone centre of the primitive cell are calculated in the ground state's own method and magnetic order, for a metal or an insulator. They leave out the longitudinal shift, anharmonicity and the rest of the zone, so they can't show that a crystal is stable. Against 15 or more crystals' measurements, r²SCAN's and HSE06's highest frequency was typically 2 or 3% off, more if soft. Our DFT code gives the force constants, or VASP the forces on displaced atoms, from which our own scripts take them. The scripts impose the crystal's symmetry and the acoustic sum rule, and find the modes.", "caveats": ["Our PAW files hold the 4f electrons of Er in the core, as those of a trivalent ion, so its 4f moments and levels are left out unless a method treats that shell by name."]}, "notes": ["Our DFT code calculated the vibrations at Γ by perturbation theory in HSEsol, for the relaxed crystal."], "structure": {"origin_choice": 2, "cell": {"a": 6.791, "c": 5.925}, "sites": [["Er", "4a", 0, 0.75, 0.125], ["P", "4b", 0, 0.25, 0.375], ["O", "16h", 0, 0.074, 0.2132]], "relaxed_in": "HSEsol", "starting_structure": "a measured one from the Crystallography Open Database"}, "values": {"lowest_optical_vibration_at_Γ_in_cm⁻¹": 121, "highest_vibration_at_Γ_without_the_longitudinal_shift_in_cm⁻¹": 1098}, "notes_on_the_results": {"notes": ["Optical vibrations at Γ in cm⁻¹, each with the element that has the largest share of its kinetic energy: 121 (100% O), 136 (×2, 77% Er), 146 (94% Er), 190 (×2, 75% O), 207 (×2, 49% O), 238 (100% O), 275 (55% O), 305 (×2, 73% O), 315 (66% O), 330 (100% O), 346 (×2, 96% O), 423 (100% O), 492 (100% O), 520 (×2, 71% O), 567 (100% O), 584 (×2, 78% O), 639 (66% O), 664 (71% O), 1015 (100% O), 1023 (×2, 59% O), 1030 (100% O), 1055 (×2, 60% O), 1096 (55% O), 1098 (60% O). In a polar crystal these are the transverse frequencies.", "Each element's frequency in cm⁻¹, if one of its atoms moved in every primitive cell, all in step, with the other atoms held, as a root mean square over sites and directions: Er 158, P 756 and O 614. The root mean square of all the frequencies at Γ, with the three acoustic ones as zero, is 592 cm⁻¹."]}, "run_times": {"this_calculation": ["Our DFT code, HSEsol DFPT Γ-point phonons with their ground state (12 atoms, 4×4×4 k-mesh): 7.8 min on 16 vCPUs (Intel Xeon)."]}}